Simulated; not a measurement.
{"formula": "Ni3PtSi4", "space_group": "Pm", "property": "surface energy and work function", "of": {"face": "(0 1 1)", "terminations": ["2 Si, with 2 Ni at 0.81 Å beneath it as cut", "Si, with Si at 0.08 Å and NiPt at 0.84 Å beneath it as cut"]}, "method": {"name": "r²SCAN on a slab", "program": "dft", "known_error": "In our r²SCAN tests, work functions were 0.2 eV too low on average and up to 0.7 (37 faces of 16 crystals), and five elements' mean surface energies within 21% of measurement; compounds' are untested."}, "notes": ["The slab has no spin, so any moment that Ni would take up at the face is left out.", "The surface stress is rough: in our test on one face of a metal, it went from 0.8 to 1.9 N/m with the mesh and the thickness.", "The cut breaks 17.3 Ni–Si (2.30 to 2.47 Å), 5.8 Pt–Si (2.42 to 2.52 Å), 2.9 Ni–Ni (2.75 Å), 2.9 Ni–Pt (2.78 Å) and 2.9 Si–Si (2.64 Å) bonds per nm², for the two new faces together.", "The slab's two sides differ, so its energy and stress are their means, and any pair of numbers is in the order of the terminations.", "The slab is bare and stoichiometric. A learned potential (PET-OMat) chose its cut and starting positions, from which r²SCAN relaxed it, with its middle held. A reconstruction may have been missed, and no other thickness was tried.", "The values leave out spin–orbit coupling."], "structure": {"cell": {"a": 5.222, "b": 3.413, "c": 5.712, "beta": 90.22}, "sites": [["Ni", "1a", 0, 0, 0], ["Ni", "1a", 0.4937, 0, 0.8878], ["Ni", "1b", 0.5074, 0.5, 0.5102], ["Pt", "1b", 0.007, 0.5, 0.3851], ["Si", "1a", 0.3389, 0, 0.2704], ["Si", "1a", 0.8146, 0, 0.6292], ["Si", "1b", 0.1911, 0.5, 0.7905], ["Si", "1b", 0.6756, 0.5, 0.1011]], "relaxed_in": "r²SCAN", "starting_structure": "a guess, made by putting other elements into another crystal's structure, and relaxing or resizing it with learned potentials", "slab": {"atoms": 32, "thickness_A": 11.7, "surface_cell": {"a": 5.22, "b": 6.65, "gamma": 90.2}}}, "values": {"mean_surface_energy_J_per_m2": 1.58, "work_function_eV": [4.86, 4.81], "mean_tensile_surface_stress_averaged_over_directions_N_per_m": 0.4, "outer_atoms_move_out_from_slab_middle_A": [{"Si": {"least": -0.19, "greatest": -0.09}}, {"Si": -0.1}]}, "ground_state": {"method": "r²SCAN", "program": "dft", "energy_above_hull_meV_per_atom": 8, "magnetic_order": "none"}, "run_times": {"this_property": ["The learned potential PET-OMat, first guess at the structure, which DFT may not use (8 atoms): 10 s on 4 vCPUs (AMD EPYC).", "The learned potential PET-OMat, screening and relaxations of candidate slabs, 3 runs (at most 112 atoms): from 46 s (1 face) to 3.9 min (15 faces) on 16 vCPUs (AMD EPYC), summing to 5.7 min.", "r²SCAN relaxation in a fixed cell, 5 runs (cell with vacuum): from 40 s (24 atoms, 77 k-points, 5 steps) to 2.3 min (48 atoms, 42 k-points, 8 steps) on 16 vCPUs (AMD EPYC), summing to 7.0 min.", "r²SCAN single point, 8 runs: from 27 s (8 atoms, 2,080 k-points) to 3.4 min (48 atoms, 88 k-points, cell with vacuum) on 16 vCPUs (AMD EPYC), summing to 11 min.", "Together these used 6.3 vCPU-hours.", "These runs were for 5 cuts of its faces together."]}}